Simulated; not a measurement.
{"formula": "ZrCo2", "space_group": "Fd-3m", "property": "electron–phonon coupling and superconductivity", "method": {"name": "An attempt at harmonic phonons and their coupling to the electrons by linear response in r²SCAN, without spin–orbit coupling, and then at the isotropic Eliashberg equations, with an assumed μ* of 0.13, the conventional value (arXiv:cond-mat/9604124), which we take at the phonons' root mean square energy", "program": "dft", "known_error": "In our tests on 39 superconductors it gave 0.3 to 5.5 times the measured transition temperature, and typically 1.3 times, on 20 its λ was typically 1.5 times the value inferred from experiment, and a few metals that hardly superconduct, or don't, got transitions of up to 12 K."}, "notes": ["Spin fluctuations are left out, and if they are strong here they would lower the transition, or remove it.", "The remaining notes are on the crystal's structure and ground state.", "r²SCAN puts the magnetic metals Cr, Fe and Co too low in energy beside many of their compounds, so one that has been made can seem unstable, most of all where that element is among its competing phases.", "r²SCAN can give a metal moments that are too large, or that the real one lacks, and can choose the wrong order."], "caution": "Some of these results are doubtful; see the notes after them.", "values": {"electron_phonon_coupling_lambda": null, "superconducting_temperature_K": null}, "structure": {"origin_choice": 2, "cell": {"a": 6.946}, "sites": [["Zr", "8a", 0.125, 0.125, 0.125], ["Co", "16d", 0.5, 0.5, 0.5]], "relaxed_in": "r²SCAN", "starting_structure": "a measured one from the Crystallography Open Database"}, "ground_state": {"method": "r²SCAN", "program": "dft", "energy_above_hull_meV_per_atom": 34, "magnetic_order": "ferromagnetic"}, "notes_on_the_results": {"notes": ["No value is given. The ground state has moments, which a run in PBEsol didn't keep, and this calculation is of the crystal without them.", "The run's numbers follow all the same. They may be far off.", "The DFT code relaxed the crystal again in r²SCAN, where its volume is 4.5% smaller. Linear response gave its harmonic phonons and their coupling to the electrons, on a mesh that stands for a supercell 12 Å wide. The electrons' smearing of 0.4 eV, with which the phonons were calculated, can hide a weak charge-density wave. For the sums over the Fermi surface, the phonons and their coupling were interpolated onto a much denser mesh.", "Coupling: λ = 0.55, with 1.28 states per eV per atom at r²SCAN's Fermi level. The density of states is averaged over much less than 0.1 eV, and a mean over that range differs from it. The phonons that couple have a logarithmic mean of 17.9 meV and a root mean square of 20.7 meV, so λ⟨ω²⟩ = 235 meV². That product goes inversely as the mass of the atoms that move, so it weighs light atoms most, and compares the strength of scattering only between crystals of like masses. The highest phonon is 37.9 meV.", "Phonons under 19.4 meV give half of λ. By wavevector, the 47% of the zone that couples most strongly gives half. The three lowest of the 18 branches give 26%. By the atoms that move, Zr gives 0.20 and Co gives 0.34.", "Transition: the isotropic Eliashberg equations give 2.1 K with an assumed repulsion of μ* = 0.13 at the phonons' root mean square energy, 3.3 K with 0.10 and 1.2 K with 0.16. McMillan's formula gives 2.3 K, and Allen and Dynes's 2.4 K.", "The anisotropic equations, which let the gap vary over the Fermi surface as it can in a clean crystal, and follow the density of states away from the Fermi level, give 2.4 K. At a quarter of that temperature, the middle 90% of the states at the Fermi level have gaps of 0.26 to 0.47 meV, a spread of 60% of their mean.", "The coupling makes the electrons 1 + λ = 1.55 times as heavy, and with that their heat capacity over the temperature is γ = 14.02 mJ/(mol K²) per formula unit. The bands alone give a plasma energy of E = 3.9 eV and a Fermi speed of v = 0.25 × 10⁶ m/s, in the mean over directions. Without defects, the London penetration depth is then ħc√(1 + λ)/E = 63 nm. Mitrović's fit gives a superconducting gap of Δ = 0.317 meV for the isotropic transition, and so a coherence length of ħv/(πΔ(1 + λ)) = 105 nm.", "With an eighth of the points on the mesh for the Fermi surface, λ comes out within 1%, and the transition within 0.1 K. The full mesh's density of states is within 3% of the converged one. The phonons' own mesh wasn't refined. At q = (0.5, 0.5, 0.5) in the reciprocal axes of the cell that is given, where a distortion would double the primitive cell, the phonons are merely interpolated, so an instability there could be missed."]}, "run_times": {"this_property": ["r²SCAN single point, 2 runs (6 atoms): 5 s (5×5×5 k-mesh) and 8 s (10×10×10 k-mesh) on 4 vCPUs (Intel Xeon).", "r²SCAN relaxation (6 atoms, 432 k-points, 5 steps): 8 s on 4 vCPUs (Intel Xeon).", "r²SCAN DFPT electron–phonon coupling with its ground state, Boltzmann resistivity and Eliashberg equations (6 atoms, 432 k-points, 16-point q-mesh, 8,192-point fine k- and q-mesh): 13 min on 16 vCPUs (Intel Xeon).", "Together these used 3.6 vCPU-hours."]}}